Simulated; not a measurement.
{"formula": "La2NiBi", "space_group": "Pnma", "property": "vacancy", "of": {"defect": "La vacancy", "site": ["La", "4c", 0.2757, 0.25, 0.9494], "charge": 0}, "method": {"name": "r²SCAN+rVV10 supercell, relaxed in a fixed cell", "program": "dft", "known_error": "In 25 pure metals the vacancy's energy was 0.3 eV from the measured one on average and up to 1.1 eV off; no alloy or metallic compound was checked, and of magnetic compounds only two oxides, whose O vacancies were 0.3 and 0.9 eV too high."}, "notes": ["It is in an antiferromagnetic supercell of 48 atoms that repeats every 9.6 Å.", "In the compound the chemical potential of La is at most its element's, and wherever it is lower, the vacancy costs less by as much.", "An element's sites are numbered in the order in which the structure lists them.", "The values leave out spin–orbit coupling."], "caution": "The crystal's structure or ground state is in some doubt; see the notes after the results.", "values": {"formation_energy_with_its_atom_put_in_its_element_eV": 2.78, "the_same_with_no_atom_moved_eV": 3.02, "element_as": "double hcp La (space group P6_3/mmc)", "change_of_net_moment_muB": 1.5}, "structure": {"cell": {"a": 8.366, "b": 4.616, "c": 11.891}, "sites": [["La", "4c", 0.0392, 0.25, 0.1973], ["La", "4c", 0.2757, 0.25, 0.9494], ["Ni", "4c", 0.4445, 0.25, 0.5168], ["Bi", "4c", 0.1674, 0.25, 0.6565]], "relaxed_in": "r²SCAN+rVV10", "starting_structure": "a calculated one from the Open Quantum Materials Database"}, "ground_state": {"method": "r²SCAN+rVV10", "program": "dft", "energy_above_hull_meV_per_atom": 0, "magnetic_order": "antiferromagnetic"}, "notes_on_the_results": {"notes": ["Of the sites that DFT relaxed, the cheapest is La2.", "Relaxing moves the nearest atoms: 3 Ni by 0.06 to 0.21 Å outwards.", "A learned potential (PET-OMat) gave DFT its first guesses, and found no other low minimum by pushing the atoms around this vacancy. Also relaxed: La1, 0.20 eV higher (its largest move is La's 0.23 Å). That comparison is only on the relaxation's coarser k-points.", "The remaining notes are on the crystal's structure and ground state.", "Only some starts reach its moments, and DFT often gives such a metal moments that the real one lacks, so this one's may not be real."]}, "run_times": {"this_property": ["The learned potential PET-OMat, relaxations of a supercell with a vacancy (47 atoms, 2 defect positions): 40 s on 16 vCPUs (AMD EPYC).", "r²SCAN+rVV10 relaxation in a fixed cell, 3 runs (12 k-points, spin-polarised): from 3.2 min (47 atoms, 4 steps) to 3.5 min (48 atoms, 4 steps) on 16 vCPUs (AMD EPYC), summing to 10 min.", "r²SCAN+rVV10 single point, 3 runs (spin-polarised): from 2.2 min (47 atoms, 12 k-points) to 5.5 min (16 atoms, 360 k-points) on 16 vCPUs (AMD EPYC), summing to 10 min.", "r²SCAN+rVV10 single point (16 atoms, 36 k-points, spin-polarised): 77 s on 4 vCPUs (AMD EPYC).", "r²SCAN+rVV10 single point (47 atoms, 120 k-points, spin-polarised): 10 min on 32 vCPUs (AMD EPYC).", "Together these used 11 vCPU-hours.", "Its runs, timed or not, include those on the perfect crystal, but not any shared ones behind its element's energy."]}}